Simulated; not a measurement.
{"title": "On NiCl₂(10-14) with one added NiCl₂ unit, one Ni atom takes 1 THF", "sort": "ligand addition", "process": "A model of a step in thermal atomic layer etching. Materials and reagents are varied systematically, so this pair needn't be a known or workable etch.", "surface": "NiCl₂(10-14) with one added NiCl₂ unit. The reacting atom is the added Ni. As prepared it has 4 Cl as neighbours, of which 1 Cl is terminal. But the starting surface here is a rebuilt form that a search found, 0.07 eV below the prepared one in r²SCAN+rVV10, in which the Ni atom has moved 2.9 Å and has 4 Cl as neighbours.", "notation": "Each energy is that of its equation's right side less the left, so it's negative where energy is released. What isn't in square brackets is a gas. THF is tetrahydrofuran.", "series": [{"series": "On chlorides, heavier halides and chlorinated surfaces, a metal atom takes 1 THF", "what_changes": "the surface", "here": "NiCl₂(10-14) with one added NiCl₂ unit"}, {"series": "On NiCl₂(10-14) with one added NiCl₂ unit, one Ni atom takes 1 of a neutral base", "what_changes": "the ligand", "here": "THF"}, {"series": "On NiCl₂(10-14) with one added NiCl₂ unit, one Ni atom takes one THF after another", "what_changes": "their number", "here": 1}], "method": {"slab": "The slab was cut from the crystal, at r²SCAN+rVV10's lattice, as a stoichiometric and nonpolar one whose ending the learned potential PET-MAD chose. Both its sides were relaxed in r²SCAN+rVV10 before its lowest atoms were held. One formula unit was then put on top, in the lowest place that the potential found, as a model of a rough surface. Its ions start in high spin, all parallel. The searches for lower electronic states keep that order, and no Hubbard U is used. For this record DFT relaxed all but the 18 held atoms of the slab's 75 (Ni₂₅Cl₅₀), in a periodic cell of 12.48 by 12.48 Å at 112° (1.44 nm²) that is 30 Å high.", "dft": "Plane-wave PAW DFT in our DFT code, with a cutoff of 570 eV (around which the plane waves fade out), the Γ point alone, Gaussian smearing of 0.02 eV and a dipole correction. Each gas is one molecule in a box, at the same cutoff. Structures were converged on r²SCAN+rVV10's own forces, to 0.03 eV/Å unless a doubt says otherwise, by our optimiser, in which a learned potential only chooses the next point. Each energy is then a single point with a search for lower electronic states, magnetic ones included. The values in HSE06-D3(BJ), rev-vdW-DF2, RPBE and ωB97M-V are such single points on r²SCAN+rVV10's structures, and not those methods' own minima or saddles. RPBE has no dispersion term, so can put a state that dispersion binds, as it does a large adsorbed molecule, far too high.", "search": "Each changed surface was searched with the potential PET-MAD-S 1.6, learned from r²SCAN without spin, with D3(BJ) added, in 144 to 480 relaxations from random starts, short hot dynamics, ligands placed anew and hops of anions. That potential was shown Mg in place of Ni, and Zn for the reacting atom. The lowest forms were then annealed and ranked again by a second learned potential, for further starts. Only forms in which every ligand is whole and bonded to the reacting atom, and no other metal atom has moved by over 1.6 Å, were counted. Those counts include a deeper search, from new starts and with more moves of anions, for the surface without its Ni atom and 2 Cl. The vacancy was also searched without the limit on moves, which gained 0.1 eV at most. More starts were then made from these states' forms and their relatives' (with other ligands, or more or fewer, on this slab or a like one), and most were first relaxed and ranked with a second learned potential. Such a start led DFT to the given form of [the starting surface] and [the surface with 1 THF on its Ni atom]. This record's counts and times leave out that ranking, and the starts that weren't kept. Molecules' shapes and spins were searched with the learned potential OrbMol-v2. DFT relaxed the lowest one or few of each, and its own lowest is given. A lower form may exist.", "crystal": "The bulk crystal is NiCl₂ in the space group R-3m, relaxed in r²SCAN+rVV10, with a 7×7×7 mesh of k-points. It starts as a ferromagnet, and its largest moment in μB ends at 1.7 in HSE06-D3(BJ), 1.5 in RPBE, 1.4 in rev-vdW-DF2, 1.6 in r²SCAN+rVV10 and 1.7 in ωB97M-V."}, "known_errors": ["This sort of step hasn't been checked against measurements on surfaces.", "A search with twice the effort and another seed led DFT to a form of one of the changed surfaces over 0.1 eV lower in 11 of 46 repeated cases (by up to 1.33 eV). Those repeats were made without any deeper search. On halides, slabs with 1.5 to 2.1 times the atoms changed 12 cases' energies by 0.076 eV on average (2.1% of their mean size), and by at most 0.22. VASP, on the same structures and where it found the same total moments, changed 26 cases' energies by 0.035 eV on average (1.3% of their mean size), and by at most 0.18. A finer k-mesh changed 24 cases' energies by 0.007 eV on average (0.2% of their mean size), and by at most 0.08.", "With two or more ligands on the atom, one search alone can miss a far lower form. ", "Molecules and crystals passed our check of the changes between like cases, against measured or tabulated enthalpies, which include the vibrations that these energies lack. r²SCAN+rVV10's mean errors, with their shares of the enthalpies' mean size, were 0.17 eV (5%) for 19 sublimations of halides, 0.10 eV (9%) for 13 gaseous dimers and adducts, 0.31 eV (33%) for 9 gas reactions that each exchange two to four F for Cl (half of it from InF₃ alone) and 0.33 eV (35%) for 4 reactions that form gaseous acetylacetonates. In the first two groups its values mostly lie above the enthalpies. On r²SCAN+rVV10's structures the four shares were 4, 8, 50 and 52% in HSE06-D3(BJ); 11, 10, 39 and 46% in rev-vdW-DF2; 43, 42, 41 and 53% in RPBE; 4, 5, 35 and 24% in ωB97M-V.", "Energies are electronic ones, extrapolated to no smearing, with no zero-point, thermal or entropy terms and no spin–orbit coupling. They hold for this slab and coverage, and the slab's size wasn't varied for this case.", "These are differences between minima. No barrier was calculated, nor any decomposition of the ligands, and each gas is the one written molecule, though some would condense or form larger ones."], "values": [{"quantity": "energy to take up the last ligand", "definition": "[the starting surface] + THF → [the surface with 1 THF on its Ni atom]", "eV": {"r²SCAN+rVV10": -1.61, "HSE06-D3(BJ)": -1.59, "rev-vdW-DF2": -1.44, "ωB97M-V": -1.7}}, {"quantity": "energy for the atom to leave with its ligands", "definition": "[the surface with 1 THF on its Ni atom] → [the surface without its Ni atom and 2 Cl] + NiCl₂(THF)", "eV": {"r²SCAN+rVV10": 2.09, "HSE06-D3(BJ)": 2.01, "rev-vdW-DF2": 1.75, "RPBE": 0.27, "ωB97M-V": 2.1}, "agreement": "The 4 methods with dispersion agree on the sign, and span 0.35 eV, or 17% of r²SCAN+rVV10's value. RPBE, without dispersion, has the same sign as r²SCAN+rVV10."}, {"quantity": "energy for the atom to leave as its plain halide", "definition": "[the starting surface] → [the surface without its Ni atom and 2 Cl] + NiCl₂", "eV": {"r²SCAN+rVV10": 1.54, "HSE06-D3(BJ)": 1.44, "rev-vdW-DF2": 1.03, "ωB97M-V": 1.49}}, {"quantity": "energy of the whole removal from this site", "definition": "[the starting surface] + THF → [the surface without its Ni atom and 2 Cl] + NiCl₂(THF)", "eV": {"r²SCAN+rVV10": 0.47, "HSE06-D3(BJ)": 0.43, "rev-vdW-DF2": 0.31, "ωB97M-V": 0.4}}, {"quantity": "energy of the whole removal from the bulk crystal", "definition": "[one Ni atom's share of the bulk crystal] + THF → NiCl₂(THF)", "eV": {"r²SCAN+rVV10": 1.55, "HSE06-D3(BJ)": 1.55, "rev-vdW-DF2": 1.31, "RPBE": 0.49, "ωB97M-V": 1.52}, "agreement": "The 4 methods with dispersion agree on the sign, and span 0.24 eV, or 15% of r²SCAN+rVV10's value. RPBE, without dispersion, has the same sign as r²SCAN+rVV10."}], "notes": ["With 1 THF, the Ni atom has moved 6.6 Å from its place in the rebuilt surface.", "In rev-vdW-DF2 a slab has next to no gap where r²SCAN+rVV10 gives it one, so those values are less sure.", "RPBE's values are less sure, since the program warned of the starting surface (lower energy magnetic state)."], "states": {"about": "All of these are r²SCAN+rVV10's, unless a key names another method. An atom's number is its place in the cell, and a bonded neighbour is any atom within about 1.3 times the sum of the covalent radii. Atoms' moments are Hirshfeld's. A slab's gap and edges are those of the whole thin slab at its k-points, surface states and underside included, so they aren't the material's own. Where a molecule has no bound empty level, its LUMO is a state of its box. The dipole is the whole cell's, and is positive where its positive end is on top. Numbers differ from state to state. Positions are those of the reacting atom, its ligands and their bonded neighbours, or of the atoms around a vacancy, with the vacuum along +z.", "each": [{"state": "the starting surface", "formula": "Ni₂₅Cl₅₀", "other_starts_relaxed_by_dft_lie_higher_by_eV": [0.07], "bonded_neighbours_Å": {"Ni73": "Cl74 2.17, Cl75 2.17, Cl66 2.31, Cl57 2.39"}, "bonds_that_tie_it_to_the_surface_Å": {"Ni73": [2.17, 2.17, 2.31, 2.39]}, "bader_charges_e": {"Ni73": 1.08}, "moments_muB": {"cell": 50.0, "Ni73": 1.66, "sizes on the other Ni": "1.59 to 1.62"}, "gap_eV": {"r²SCAN+rVV10": 1.29, "HSE06-D3(BJ)": 3.14}, "band_edges_from_the_vacuum_eV": {"r²SCAN+rVV10": {"highest_filled": -6.88, "lowest_empty": -5.59}, "HSE06-D3(BJ)": {"highest_filled": -7.68, "lowest_empty": -4.53}}, "dipole_e_Å": -0.1, "positions_Å": "Cl57 4.58 16.04 13.82; Cl66 2.78 13.38 14.08; Ni73 3.72 14.78 15.66; Cl74 5.49 13.60 16.13; Cl75 1.97 15.98 16.12"}, {"state": "the surface with 1 THF on its Ni atom", "formula": "Ni₂₅C₄H₈OCl₅₀", "other_starts_relaxed_by_dft_lie_higher_by_eV": [0.22, 0.22, 0.47, 0.48], "bonded_neighbours_Å": {"Ni73": "O76 1.96, Cl74 2.19, Cl75 2.23, Cl64 2.30"}, "bonds_that_tie_it_to_the_surface_Å": {"Ni73": [2.19, 2.23, 2.3]}, "ligands'_bonds_to_metal_atoms_Å": ["THF: O76–Ni73 1.96"], "rise_from_its_starting_place_Å": 0.41, "bader_charges_e": {"Ni73": 1.14, "O76": -1.08, "sum over the ligands": 0.1}, "moments_muB": {"cell": 50.0, "Ni73": 1.65, "sizes on the other Ni": "1.59 to 1.62"}, "gap_eV": {"r²SCAN+rVV10": 1.6, "HSE06-D3(BJ)": 3.4}, "band_edges_from_the_vacuum_eV": {"r²SCAN+rVV10": {"highest_filled": -6.04, "lowest_empty": -4.45}, "HSE06-D3(BJ)": {"highest_filled": -6.85, "lowest_empty": -3.45}}, "dipole_e_Å": 0.57, "positions_Å": "Cl64 1.67 5.51 13.83; Ni73 1.97 5.92 16.08; Cl74 4.16 5.97 16.10; Cl75 1.05 7.94 16.09; O76 0.50 4.83 16.78; C77 0.77 3.39 16.80; C78 -0.58 2.73 17.10; C79 -1.61 3.87 16.97; C80 -0.86 4.98 16.27; H81 1.15 3.11 15.81; H82 1.54 3.23 17.55; H83 -0.77 1.93 16.39; H84 -0.59 2.30 18.10; H85 -2.49 3.57 16.41; H86 -1.94 4.20 17.96; H87 -0.84 4.85 15.19; H88 -1.17 5.99 16.52"}, {"state": "THF", "formula": "C₄H₈O", "bader_charges_e": {"O1": -1.09}}, {"state": "the surface without its Ni atom and 2 Cl", "formula": "Ni₂₄Cl₄₈", "other_starts_relaxed_by_dft_lie_higher_by_eV": [0.0], "bonded_neighbours_Å": {"Cl57": "Ni16 2.41, Ni22 2.41, Ni23 2.41", "Cl65": "Ni22 2.30, Ni23 2.30", "Ni22": "Cl64 2.30, Cl65 2.30, Cl46 2.32, Cl55 2.41, Cl57 2.41", "Ni23": "Cl60 2.30, Cl65 2.30, Cl48 2.32, Cl72 2.41, Cl57 2.41", "Cl72": "Ni19 2.41, Ni23 2.41, Ni24 2.41", "Ni24": "Cl60 2.30, Cl61 2.30, Cl58 2.32, Cl72 2.41, Cl59 2.41", "Ni19": "Cl53 2.38, Cl50 2.39, Cl51 2.39, Cl58 2.39, Cl48 2.39, Cl72 2.41"}, "moments_muB": {"cell": 48.0, "sizes on the other Ni": "1.59 to 1.62"}, "gap_eV": {"r²SCAN+rVV10": 1.77, "HSE06-D3(BJ)": 3.66}, "dipole_e_Å": -0.01, "positions_Å": "Ni19 12.09 2.51 11.15; Ni22 6.80 3.92 13.48; Ni23 9.66 1.99 13.48; Ni24 12.52 0.06 13.48; Cl57 9.17 4.35 13.55; Cl65 7.41 1.73 13.86; Cl72 12.03 2.42 13.55"}, {"state": "NiCl₂(THF)", "formula": "NiC₄H₈OCl₂", "other_starts_relaxed_by_dft_lie_higher_by_eV": [0.18], "bonded_neighbours_Å": {"Ni1": "O4 1.97, Cl2 2.11, Cl3 2.11"}, "bader_charges_e": {"Ni1": 1.1, "Cl2": -0.6, "Cl3": -0.6, "O4": -1.1}, "moments_muB": {"molecule": 2.0, "Ni1": 1.63, "Cl2": 0.15, "Cl3": 0.15}, "homo_lumo_gap_eV": {"r²SCAN+rVV10": 1.67, "HSE06-D3(BJ)": 3.67}, "positions_Å": "Ni1 8.07 8.31 8.37; Cl2 8.90 6.53 7.61; Cl3 6.54 9.52 9.16; O4 9.57 9.58 8.20; C5 10.88 9.23 7.65; C6 11.70 10.48 7.85; C7 10.67 11.59 7.64; C8 9.44 11.03 8.35; H9 11.23 8.35 8.18; H10 10.75 8.98 6.59; H11 12.10 10.52 8.87; H12 12.54 10.54 7.15; H13 10.97 12.55 8.06; H14 10.46 11.72 6.58; H15 9.44 11.24 9.42; H16 8.49 11.33 7.91"}, {"state": "NiCl₂", "formula": "NiCl₂", "bonded_neighbours_Å": {"Ni1": "Cl3 2.04, Cl2 2.04"}, "bader_charges_e": {"Ni1": 0.99, "Cl3": -0.49}, "moments_muB": {"molecule": 2.0, "Ni1": 1.55, "Cl2": 0.22, "Cl3": 0.22}}]}, "run_times": ["r²SCAN+rVV10 relaxation in our DFT code, with the learned potential PET-MAD choosing the steps, 10 runs (72 to 88 atoms): 136 to 1,981 s each on 16 vCPUs (AMD EPYC, AMD EPYC 9755, Intel Xeon, Intel Xeon 6975P-C).", "r²SCAN+rVV10 single point in our DFT code, with a search for lower electronic states, 10 runs (72 to 88 atoms): 109 to 513 s each on 16 vCPUs (AMD EPYC, AMD EPYC 9755, Intel Xeon, Intel Xeon 6975P-C).", "search for low forms with the learned potential PET-MAD and D3(BJ), 5 runs (72 to 88 atoms): 688 to 1,167 s each on 16 vCPUs (AMD EPYC, Intel Xeon).", "search for low forms with the learned potential PET-MAD and D3(BJ) (75 atoms): 799 s on 32 vCPUs (AMD EPYC).", "rev-vdW-DF2 single point in our DFT code, with a search for lower electronic states, 3 runs (72 to 88 atoms): 93 to 314 s each on 16 vCPUs (AMD EPYC, AMD EPYC 9755).", "RPBE single point in our DFT code, with a search for lower electronic states, 3 runs (72 to 88 atoms): 63 to 140 s each on 16 vCPUs (AMD EPYC, AMD EPYC 9755).", "HSE06-D3(BJ) single point in our DFT code, with a search for lower electronic states, 2 runs (75 to 88 atoms): 23 to 37 s each on one H100.", "ωB97M-V single point in our DFT code, with a search for lower electronic states, 2 runs (75 to 88 atoms): 65 to 98 s each on one H100.", "anneals by molecular dynamics, and relaxations with a learned potential, and not DFT, 3 runs (72 to 88 atoms): 74 to 115 s each on one shared H100.", "search for a molecule's low forms with the learned potential OrbMol-v2, 3 runs (3 to 16 atoms): 17 to 46 s each on 8 vCPUs (AMD EPYC, Intel Xeon).", "r²SCAN+rVV10 relaxation of a molecule in our DFT code, with the learned potential OrbMol-v2 choosing the steps, 4 runs (3 to 16 atoms): 16 to 290 s each on 16 vCPUs (AMD EPYC, Intel Xeon).", "r²SCAN+rVV10 single point of a molecule in our DFT code, with a search for lower electronic states, 3 runs (3 to 16 atoms): 41 to 548 s each on 8 vCPUs (AMD EPYC, Intel Xeon).", "rev-vdW-DF2 single point of a molecule in our DFT code, with a search for lower electronic states, 2 runs (3 to 13 atoms): 26 to 54 s each on 8 vCPUs (AMD EPYC).", "RPBE single point of a molecule in our DFT code, with a search for lower electronic states, 2 runs (3 to 13 atoms): 13 to 25 s each on 8 vCPUs (AMD EPYC).", "HSE06-D3(BJ) single point of a molecule in our DFT code, with a search for lower electronic states (13 atoms): 38 s on 8 vCPUs (AMD EPYC).", "a run of our DFT code that needed more memory (13 atoms): 41 s on 8 vCPUs (AMD EPYC).", "ωB97M-V single point of a molecule in our DFT code, with a search for lower electronic states, 2 runs (3 to 13 atoms): 18 to 22 s each on one H200.", "HSE06-D3(BJ) single point in our DFT code, with a search for lower electronic states (72 atoms): 20 s on one H200.", "ωB97M-V single point in our DFT code, with a search for lower electronic states (72 atoms): 67 s on one H200.", "r²SCAN+rVV10 single point of a molecule in our DFT code, with a search for lower electronic states (16 atoms): 96 s on 16 vCPUs (AMD EPYC).", "rev-vdW-DF2 single point of a molecule in our DFT code, with a search for lower electronic states (16 atoms): 132 s on 16 vCPUs (Intel Xeon).", "RPBE single point of a molecule in our DFT code, with a search for lower electronic states (16 atoms): 41 s on 16 vCPUs (AMD EPYC).", "HSE06-D3(BJ) single point of a molecule in our DFT code, with a search for lower electronic states (16 atoms): 104 s on 16 vCPUs (AMD EPYC).", "ωB97M-V single point of a molecule in our DFT code, with a search for lower electronic states (16 atoms): 724 s on 16 vCPUs (Intel Xeon).", "HSE06-D3(BJ) single point of a molecule in our DFT code, with a search for lower electronic states (3 atoms): 13 s on one H200.", "r²SCAN+rVV10 single point of the bulk crystal in our DFT code, with a search for lower electronic states (3 atoms): 4 s on 16 vCPUs (AMD EPYC).", "rev-vdW-DF2 single point of the bulk crystal in our DFT code, with a search for lower electronic states (3 atoms): 5 s on 16 vCPUs (AMD EPYC).", "RPBE single point of the bulk crystal in our DFT code, with a search for lower electronic states (3 atoms): 4 s on 16 vCPUs (AMD EPYC).", "HSE06-D3(BJ) single point of the bulk crystal in our DFT code, with a search for lower electronic states (3 atoms): 46 s on 16 vCPUs (AMD EPYC).", "ωB97M-V single point of the bulk crystal in our DFT code, with a search for lower electronic states (3 atoms): 14 s on one H200."]}